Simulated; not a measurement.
{"formula": "Mg3Cd", "space_group": "P6_3/mmc", "property": "the elastic constants, and the bulk, shear and Young's moduli, in a hybrid", "method": {"name": "small strains in a hybrid, starting from the crystal as relaxed in r²SCANh", "program": "dft", "run_in": "r²SCANh", "as_run": ["The DFT code strained the relaxed crystal in r²SCANh. Its stresses are corrected for a coarse k-mesh by runs of r²SCAN. r²SCAN has next to no gap there, so that correction is rough. With unscreened exchange a metal's shear constants may be further off."], "in_general": "The crystal is strained slightly along each independent direction, in the hybrid that relaxed it and its own magnetic order. Each cell's atoms are relaxed on a coarse k-mesh, and r²SCAN's change of stress on a fine one corrects for that, except in a magnetic or correlated insulator, or where a strain nearly closes r²SCAN's gap. The moduli are Hill's means at 0 K. The DFT code relaxes the crystal and each strained cell's atoms, and gives the stresses. Our own scripts combine them and fit the constants.", "caveats": ["Those differ slightly, which adds to the error of any difference between the runs, and can by itself fail a check."]}, "caution": "Some of these results are doubtful; see the notes after them.", "values": {"bulk_modulus_in_GPa": 45, "shear_modulus_in_GPa": 26, "Young's_modulus_in_GPa": 64}, "structure": {"cell": {"a": 6.308, "c": 4.973}, "sites": [["Mg", "6h", 0.8317, 0.6634, 0.25], ["Cd", "2c", "1/3", "2/3", 0.25]], "relaxed_in": "r²SCANh", "starting_structure": "a calculated one from the Materials Project"}, "notes_on_the_results": {"notes": ["The DFT code strained the relaxed crystal in r²SCANh. Its stresses are corrected for a coarse k-mesh by runs of r²SCAN. r²SCAN has next to no gap there, so that correction is rough. With unscreened exchange a metal's shear constants may be further off.", "Elastic constants in GPa (atoms relaxed under strains of about 2%, x along a and y in the plane of a and b): C₁₁ = 73.4, C₁₂ = 30.8, C₁₃ = 29.5, C₃₃ = 79.6, C₄₄ = 31.4.", "A polycrystal, by Hill's mean: bulk modulus 45.1 GPa, shear modulus 25.5 GPa, Young's modulus 64.4 GPa, Poisson's ratio 0.26.", "With 150 k-points on the coarse mesh in place of 80, the bulk and shear moduli are 45.2 and 23.4 GPa, and single strains' stiffnesses move by up to 19%.", "Held at the hybrid's lattice and not its own, and with its atoms relaxed, r²SCAN gives a bulk modulus of 45.0 GPa and a shear modulus of 25.4 GPa."], "on_the_method": {"caveats": ["With 150 k-points on the coarse mesh in place of 80, the bulk and shear moduli are 45.2 and 23.4 GPa, and single strains' stiffnesses move by up to 19%."]}}, "run_times": {"this_calculation": ["r²SCAN relaxation in a fixed cell for the elastic constants, 5 runs (8 atoms, 1,694 k-points): from 18 s (3 steps) to 2.1 min (4 steps) on 16 vCPUs, summing to 4.9 min.", "r²SCANh relaxation in a fixed cell for the elastic constants, 4 runs (8 atoms, 80 k-points): from 44 s (3 steps) to 4.1 min (4 steps) on 16 vCPUs, summing to 7.8 min.", "r²SCAN single point for the elastic constants, 8 runs (8 atoms): from 4 s (80 k-points) to 9 s (150 k-points) on 4 vCPUs (AMD EPYC), summing to 56 s.", "r²SCAN single point for the elastic constants, 2 runs (8 atoms, 1,694 k-points): 14 to 15 s each on 4 vCPUs (AMD EPYC).", "r²SCAN single point for the elastic constants, 2 runs (8 atoms, 1,694 k-points): 12 to 25 s each on 16 vCPUs.", "r²SCANh single point for the elastic constants, 4 runs (8 atoms, 150 k-points): 40 s to 2.4 min each on 16 vCPUs, summing to 5.8 min.", "Together these used 5.2 vCPU-hours."]}}